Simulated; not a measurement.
{"material": "Fd-3m TiW(100) [bcc (100)] on Fm-3m TaN(100)", "family": "joints between two conductors", "design": {"substrate": "TaN Fm-3m", "film": "TiW", "fit": 1}, "method": "One abrupt interface between two stoichiometric slabs in vacuum, at 0 K, with the film strained to the substrate. Indices are on the axes of each space group's standard setting. Each crystal was relaxed beforehand in r²SCAN+rVV10 in VASP. The learned potential PET-MAD ranked its faces and endings, and with D3 chose the arrangement, and but for magnetic metals and some other magnets set the film's thinning and inner displacements and each slab's far face, which DFT holds as they are. r²SCAN+rVV10 in our DFT code (PAW, 480 eV, dipole correction) relaxed up to 6 Å on each side of the interface, and the same atoms of each slab alone, for up to three pairs of endings. The values are those of the pair with the highest work of separation less the cost of its two cuts, which is the potential's less what the bare slabs gain in DFT.", "check_against_measurements": {"summary": "The works were compared with published values for 30 pairs. The 6 pairs of solid elements, whose values rest on estimated surface energies, were 0.27 J/m² off (root mean square), but the 24 of a metal on a carbide, nitride or boride, mostly measured as liquid drops and then raised by 28% (the median by which the solid metals' calculated surface energies exceed their liquids' measured surface tensions), were 1.3 J/m² too high on average, and their differences hardly beat predicting none (1.15 against 1.26 J/m²). The work functions of 41 faces, nearly all of elements, were 0.31 eV off, and 0.11 eV too low on average. Works between other compounds, and the distance, are unchecked. About a fifth of the library was added after this comparison: most of its magnets, ordered alloys and semimetals, every crystal of over 24 atoms, and those with Pr, Nd or a noble gas.", "properties": {"work of separation": {"bar": "missed, with an error in a change of 1.18 J/m², against a bar of 0.45 and 1.44 for predicting no change", "least_change_taken_as_resolved": "1.45 J/m²"}, "contact potential": {"bar": "missed, with an error in a change of 0.41 eV, against a bar of 0.30 and 0.82 for predicting no change", "least_change_taken_as_resolved": "0.45 eV"}}}, "warnings": ["TiW is a small ordered cell, which stands for a crystal whose mixed atoms are usually disordered.", "Nothing tests how far the two crystals would react in time, or whether this interface could be grown. Other faces, endings or oxygen contents can give very different values."], "substrate": {"formula": "TaN", "space_group": "Fm-3m", "lattice_lengths_A": [4.389, 4.389, 4.389], "face": "(100)", "cells_in_the_ending": 1, "outer_planes_before_relaxing": "TaN, TaN at 2.2 Å", "on_the_relaxed_bare_face": "each element's outermost atom lies at a depth of 0.0 Å for N and 0.4 Å for Ta", "bare_work_function_eV": 3.09}, "film": {"formula": "TiW", "space_group": "Fd-3m", "lattice_lengths_A": [6.341, 6.341, 6.341], "face": "(100)", "cells_in_the_ending": 1, "outer_planes_before_relaxing": "TiW, TiW at 1.6 Å", "on_the_relaxed_bare_face": "each element's outermost atom lies at a depth of 0.0 Å for Ti and 0.2 Å for W", "note": "The lattice lengths are the unstrained crystal's, and the bare levels the strained film's.", "bare_work_function_eV": 3.99}, "fit": "1 cell of TiW(100) on 2 of TaN(100), with [01-1] along [001], in 19.3 Å² and 40 atoms; the film is strained by −2.1% and −2.1% in the plane and +2.8% along its normal", "values": {"work_of_separation_J_per_m2": 5.45, "shortest_distance_across_A": 2.08, "contact_potential_eV": 0.9}, "standard_errors": {}, "definitions": {"work_of_separation_J_per_m2": "The energy to part the interface into two relaxed slabs, with the film still strained.", "shortest_distance_across_A": "The shortest distance between an atom of the substrate and one of the film.", "contact_potential_eV": "The film's work function less the substrate's, on the bare faces that join."}, "search": ["the learned potential PET-MAD, with D3's dispersion, relaxed 32 placings, and has a work of separation of 5.52 J/m² for this one", "TaN ends, before relaxing and in one cell of its face, in TaN, TaN at 2.2 Å", "TiW ends, before relaxing and in one cell of its face, in TiW, TiW at 1.6 Å", "TiW's indices are on its ordered cell's axes, and its (100) is the (100) face of its parent bcc"], "other_endings": [], "bonding": "shortest distance across 2.08 Å (Ti–N, the film's atom first); contacts within 1.17 times their covalent radii and 0.7 Å of both atoms' shortest: Ti–N 5.2 per nm² at 2.08 Å, W–N 5.2 per nm² at 2.18 Å, W–Ta 15.6 per nm² at 2.84–3.45 Å, Ti–Ta 5.2 per nm² at 3.35 Å", "structure": {"cell_A": [[3.103, 3.103, 0.0], [-3.103, 3.103, 0.0], [0.0, 0.0, 38.4]], "symbols": "Ta N Ta N Ta N Ta N Ta N Ta N Ta N Ta N Ta N Ta N Ta N Ta N Ti W Ti W Ti W Ti W Ti W Ti W Ti W Ti W", "substrate_atoms": 24, "positions_from_the_learned_potential_A": [[1.27, 1.45, 7.28], [2.83, 3.0, 6.92], [2.87, 3.02, 9.2], [1.31, 1.48, 9.46], [1.26, 1.46, 11.67], [2.8, 3.01, 11.46], [-0.05, 6.13, 13.74], [1.26, 1.73, 13.76], [1.35, 1.4, 15.85], [2.76, 3.09, 15.99], [2.84, 3.05, 18.32], [1.31, 1.47, 17.97], [1.27, 4.55, 7.28], [-0.28, 3.0, 6.92], [-0.24, 3.02, 9.2], [1.31, 4.58, 9.46], [1.26, 4.57, 11.67], [-0.3, 3.01, 11.46], [-0.28, 3.24, 13.74], [1.52, 4.55, 13.78], [1.21, 4.64, 15.89], [-0.2, 2.95, 15.99], [-0.24, 3.03, 18.35], [1.28, 4.61, 18.02], [2.85, 3.04, 31.48], [-0.25, 3.04, 31.22], [1.3, 1.49, 29.83], [1.3, 4.59, 29.82], [-0.26, 3.04, 28.22], [2.85, 3.04, 28.18], [1.3, 4.59, 26.58], [1.3, 1.49, 26.58], [2.85, 3.04, 24.96], [-0.26, 3.04, 24.96], [1.29, 1.49, 23.33], [1.29, 4.59, 23.33], [-0.26, 3.04, 21.68], [2.85, 3.03, 21.71], [1.29, 4.59, 20.15], [1.3, 1.48, 20.16]], "relaxed_positions_A": [[1.27, 1.45, 7.28], [2.83, 3.0, 6.92], [2.87, 3.02, 9.2], [1.31, 1.48, 9.46], [1.26, 1.46, 11.67], [2.8, 3.01, 11.46], [-0.05, 6.08, 13.68], [1.27, 1.67, 13.73], [1.41, 1.36, 15.81], [2.83, 3.06, 15.95], [2.89, 2.95, 18.25], [1.33, 1.4, 17.95], [1.27, 4.55, 7.28], [-0.28, 3.0, 6.92], [-0.24, 3.02, 9.2], [1.31, 4.58, 9.46], [1.26, 4.57, 11.67], [-0.3, 3.01, 11.46], [-0.41, 3.04, 13.77], [1.38, 4.35, 13.8], [1.21, 4.55, 15.92], [-0.2, 2.86, 16.0], [-0.23, 2.95, 18.31], [1.33, 4.5, 18.03], [2.89, 2.93, 31.45], [-0.21, 2.94, 31.19], [1.34, 1.38, 29.8], [1.34, 4.49, 29.79], [-0.21, 2.94, 28.19], [2.89, 2.94, 28.15], [1.34, 4.49, 26.54], [1.34, 1.38, 26.54], [2.89, 2.94, 24.94], [-0.21, 2.94, 24.95], [1.34, 1.39, 23.31], [1.34, 4.49, 23.29], [-0.21, 2.94, 21.67], [2.89, 2.94, 21.7], [1.34, 4.49, 20.11], [1.34, 1.39, 20.13]], "largest_force_eV_per_A": 0.069}, "run_times": ["structure search with the learned potential PET-MAD and D3 (40 atoms): 110 s on 16 vCPUs (Intel Xeon).", "r²SCAN+rVV10 relaxation of a slab in our DFT code, 4 runs (16 to 40 atoms): 42 to 235 s each on 16 vCPUs (AMD EPYC).", "r²SCAN+rVV10 single point of a slab in our DFT code, 3 runs (16 to 40 atoms): 14 to 58 s each on 16 vCPUs (AMD EPYC)."]}